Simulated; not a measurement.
{"formula": "Cs2Rb3UO6", "space_group": "C2/m", "property": "effective masses", "method": {"name": "r²SCAN without spin–orbit coupling or phonons, as the bare bands' conductivity masses, averaged over each edge's carriers at 300 K", "program": "The DFT code and BoltzTraP2 26.3.1"}, "notes": ["A carrier's mass is the harmonic mean over directions.", "The distance to the next band is the least at one k-point, among the states within 0.1 eV of the edge.", "A density-of-states mass is that of one band with both spins which would hold as many carriers.", "The moments are held in their order, which a real crystal may have lost at 300 K. Another order, even of nearly the same energy, can halve or double a heavy mass.", "In reality an actinide's 5f bands are much changed by spin–orbit coupling and by correlation, which are left out, so the figures for any edge that is made of them are only a rough guide.", "Coordinates of k are in the reciprocal axes of the conventional cell.", "The remaining notes are on the crystal's structure and ground state.", "The ground state's two gaps alone don't show whether spin–orbit coupling has inverted the bands.", "By the formula's charges, its anions' p bands have holes, which r²SCAN tends to spread too far. A real crystal would probably trap those, on single anions or between two, and so have a wider gap.", "r²SCAN can choose the wrong magnetic order, or give one to a crystal that really has none."], "caution": "Some of these results are doubtful; see the notes after them.", "structure": {"cell": {"a": 7.066, "b": 12.145, "c": 6.731, "beta": 111.17}, "sites": [["Cs", "4g", 0, 0.1669, 0], ["Rb", "2c", 0, 0, 0.5], ["Rb", "4h", 0, 0.3391, 0.5], ["U", "2b", 0, 0.5, 0], ["O", "4i", 0.3307, 0, 0.1939], ["O", "8j", 0.1836, 0.3822, 0.201]], "relaxed_in": "r²SCAN", "starting_structure": "a calculated one from the Alexandria database"}, "values": {"electron_mass_mₑ": 4.6, "electron_masses_by_direction_mₑ": {"at 6° from a": 3.6, "along b": 4.1, "at 6° from the normal to the ab plane": 7.6}, "electron_density_of_states_mass_mₑ": 3.7, "effective_density_of_conduction_states_at_300_K_per_cm3": 1.8e+20, "conduction_bottom_at": "near k = (0.67, 0, −0.07)", "distance_to_the_next_conduction_band_of_its_spin_eV": 2.5, "distance_to_the_conduction_bottom_of_the_other_spin_eV": 2.42, "hole_mass_mₑ": 4.1, "hole_masses_by_direction_mₑ": {"at 12° from the normal to the ab plane": 3.2, "at 12° from a": 4.5, "along b": 5.1}, "hole_density_of_states_mass_mₑ": 5.1, "effective_density_of_valence_states_at_300_K_per_cm3": 2.9e+20, "valence_top_at": "near k = (0, 0.75, 0)", "distance_to_the_next_valence_band_of_its_spin_eV": 0.0, "distance_to_the_valence_top_of_the_other_spin_eV": 0.13}, "ground_state": {"method": "r²SCAN", "program": "dft", "energy_above_hull_meV_per_atom": 57, "magnetic_order": "ferromagnetic", "kind_of_order_is_decided_in_this_method": false}, "notes_on_the_results": {"notes": ["HSE06 puts the valence top at zone-boundary point k = (0, 1, 0), so the holes' masses may differ from these.", "The gap of these bands, 0.11 eV, is well under HSE06's, 0.86, so their edges may be other states than the real ones, or have other shapes.", "The remaining notes are on the crystal's structure and ground state.", "The magnetic order is undecided, since a rougher run with opposed spins, which are slight within the atomic spheres, ended near or below parallel spins and wasn't followed up."], "on_the_method": {"known_error": "We have no test on magnets or on bands as narrow as its electrons' and holes', whose masses depend strongly on the functional, and whose real carriers often hop as small polarons."}}, "run_times": {"this_property": ["r²SCAN single point with band energies, 6 runs (12 atoms, 135 k-points, spin-polarised): from 20 s (bands at 2 k-points) to 51 s (bands at 320 k-points) on 16 vCPUs (Intel Xeon), summing to 3.0 min.", "BoltzTraP2, band interpolation and Boltzmann transport (12 atoms, 10 bands, 386 irreducible k-points): 7 s on 4 vCPUs (Intel Xeon).", "Together these used 48 vCPU-minutes."]}}